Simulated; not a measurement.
{"formula": "YTaRh2Sb2", "space_group": "Pmn2_1", "property": "orbital make-up of the electronic states", "method": {"name": "r²SCAN, with Löwdin's projections of the states", "program": "our DFT code", "known_error": "In our tests on 61 crystals, our DFT code and VASP agreed within 0.05 eV on a centre and 1 point on a share nine times in ten, but another choice of orbitals often changes a share by 10 to 60% of itself, and typically moves a centre by 0.1 eV, or by 0.3 for an early metal's d and 0.7 for a metal's p."}, "notes": ["Our DFT code projects the states on free atoms' orbitals, made orthogonal by Löwdin's method, and our own script averages over energy, so counts and shares are approximate.", "A shell's centre is the mean energy of the middle 80% of its filled states, over all its element's atoms, and its marks are the means around their 10% and 90% points. Its count includes its share of the bonds, so a formally empty shell has one too.", "Energies are from the valence-band top, and states are counted down to −12 eV, or −17 for Y 4d, Ta 5d, Sb 5s and Sb 5p. A shell may have gaps between its marks, so its centre is a mean and needn't be a level. Weight in a distant band can pull a mark far out, and the centre too.", "The shares of the highest filled and the lowest empty state are means over any states that are degenerate with them. Those within 0.3 eV can differ, since a flatter band nearby can outweigh that state.", "The rest of the states lies in shells that aren't named, such as most elements' outer s, or in no orbital, as between the atoms. Most metals' empty p shells aren't projected on, so their neighbours' counts and shares take in part of that weight.", "The d shell of Y is wide enough to take in part of the neighbours' states, so its weight in the filled states can be too high.", "These states are calculated without spin–orbit coupling, which would split Sb 5p and Ta 5d.", "The remaining notes are on the crystal's structure and ground state.", "With spin–orbit coupling a gap in r²SCAN is usually too narrow, so it needn't be nearer the real one than the gap without."], "caution": "The crystal's structure or ground state is in some doubt; see the notes after the results.", "values": {"filled_shells": {"Y 4d": {"electrons_per_atom": 2.2, "centre_eV": -2.35, "lower_mark_eV": null, "upper_mark_eV": -0.5}, "Ta 5d": {"electrons_per_atom": 3.8, "centre_eV": -2.61, "lower_mark_eV": -5.5, "upper_mark_eV": -0.7}, "Rh 4d": {"electrons_per_atom": 8.4, "centre_eV": -2.93, "lower_mark_eV": -4.6, "upper_mark_eV": -1.3}, "Sb 5s": {"electrons_per_atom": 1.5, "centre_eV": -10.06, "lower_mark_eV": -10.7, "upper_mark_eV": -6.6}, "Sb 5p": {"electrons_per_atom": 3.6, "centre_eV": -3.37, "lower_mark_eV": -5.3, "upper_mark_eV": -0.9}}, "shares_within_0.3_eV_of_the_valence_band_top_percent": {"Y 4d": 31, "Ta 5d": 28, "Rh 4d": 18, "Sb 5p": 18, "Sb 5s": 1, "the rest": 5}, "shares_within_0.3_eV_of_the_conduction_band_bottom_percent": {"Ta 5d": 46, "Rh 4d": 25, "Y 4d": 12, "Sb 5p": 11, "Sb 5s": 2, "the rest": 4}, "shares_of_the_highest_filled_state_percent": {"Y 4d": 37, "Ta 5d": 30, "Rh 4d": 15, "Sb 5p": 14, "the rest": 5}, "shares_of_the_lowest_empty_state_percent": {"Ta 5d": 65, "Rh 4d": 19, "Sb 5p": 7, "Y 4d": 6, "Sb 5s": 1, "the rest": 2}}, "structure": {"cell": {"a": 4.467, "b": 8.98, "c": 6.334}, "sites": [["Y", "2a", 0, 0.123, 0], ["Ta", "2a", 0, 0.6198, 0.0126], ["Rh", "2a", 0, 0.3917, 0.2735], ["Rh", "2a", 0, 0.8479, 0.2332], ["Sb", "2a", 0, 0.1309, 0.4958], ["Sb", "2a", 0, 0.6245, 0.5222]], "relaxed_in": "r²SCAN", "starting_structure": "a calculated one from the Open Quantum Materials Database"}, "ground_state": {"method": "r²SCAN", "program": "our DFT code", "energy_above_hull_meV_per_atom": 0, "magnetic_order": "none"}, "notes_on_the_results": {"notes": ["Part of Y 4d lies far down, among the s bands, which pull its lower mark down to −7.2 eV, so that isn't given as a value.", "The remaining notes are on the crystal's structure and ground state.", "Without spin–orbit coupling, a narrow gap in r²SCAN of a compound of Sb, Te, Hg or Tl can be too wide as well as too narrow."]}, "run_times": {"this_property": ["Our DFT code, r²SCAN single point with density of states (12 atoms, 140 k-points, 819-point k-mesh for the density of states): 58 s on 16 vCPUs (AMD EPYC)."]}}